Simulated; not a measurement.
{"formula": "Ba5(O2)(PO4)3", "space_group": "P6_3/m", "property": "relaxed structure and formation energy", "method": {"name": "r²SCAN", "program": "dft", "known_error": "On oxides and halides in our tests, it missed measured formation enthalpies by 0.07 eV per atom and volumes by 1% on average. Its competing phases and elements may have used any of our builds. Put on one zero, their energies agreed within 0.13 meV per atom in nine of ten, but about one magnetic run in fifty ended in another state."}, "notes": ["A learned potential took the relaxation's first steps, and DFT finished it. No distortion of lower symmetry was looked for, except any that an order of spins or orbitals brings, so the crystal may be unstable against one.", "The hull is built from a list of measured and predicted phases of these elements, in the same method. Most of those were relaxed by a learned potential and then loosely by DFT, which in a few left the potential's cell as it was.", "A label such as Ba1 counts that element's sites, in the structure's order.", "The formation energy is relative to bcc Ba, black P (measured enthalpies usually start from red P or else from white P, which lies higher) and O₂ molecules.", "Our list of phases has no other structure of this formula, so none was compared.", "Where the moments lie on non-metals, the gap in r²SCAN can be far narrower than a hybrid functional's.", "r²SCAN can choose the wrong magnetic order, or give one to a crystal that really has none."], "caution": "Some of these results are doubtful; see the notes after them.", "values": {"formation_energy_eV_per_atom": -2.943, "energy_above_hull_meV_per_atom": 0, "cohesive_energy_eV_per_atom": 5.68, "band_gap_eV": 0.81, "gap_is_direct": false, "least_direct_gap_eV": 0.86, "density_g_per_cm3": 4.77, "volume_Å3_per_atom": 15.87, "magnetic_order": "antiferromagnetic", "kind_of_order_is_decided_in_this_method": true, "net_moment_μB_per_formula_unit": 0.0, "dimensions_of_bonding": 3, "is_polar": false, "nearest_neighbours_Å": {"O–O": 1.32, "P–O": 1.55, "Ba–O": 2.64}, "neighbours": {"Ba1": "9 O (3 at 2.72, 3 at 2.75 and 3 at 3.03 Å)", "Ba2": "8 O at 2.64 to 2.91 Å [5 more O at 3.58 to 3.64 Å]", "P": "4 O at 1.55 Å", "O1": "1 O at 1.32 Å and 3 Ba at 2.85 Å", "O2, O3 and O4": "1 P at 1.55 Å and 3 Ba at 2.64 to 3.03 Å"}, "shortest_distances_of_other_pairs_Å": {"Ba–Ba": 3.87}, "lowest_mixture_of_other_formulas": [{"formula": "Ba3(PO4)2", "space_group": "R-3m", "share_of_atoms": 0.886, "formation_energy_eV_per_atom": -3.151, "structure_is_from": "the Materials Project"}, {"formula": "BaO2", "space_group": "I4/mmm", "share_of_atoms": 0.068, "formation_energy_eV_per_atom": -2.087, "structure_is_from": "the Materials Project"}, {"formula": "O2", "space_group": "C2/m", "share_of_atoms": 0.045, "formation_energy_eV_per_atom": -0.028, "structure_is_from": "the Materials Project"}], "energy_above_that_mixture_meV_per_atom": -7}, "structure": {"cell": {"a": 10.199, "c": 7.75}, "sites": [["Ba", "4f", "1/3", "2/3", -0.0002], ["Ba", "6h", 0.0176, 0.2584, 0.25], ["P", "6h", 0.4038, 0.3697, 0.25], ["O", "4e", 0, 0, 0.085], ["O", "6h", 0.139, 0.66, 0.25], ["O", "6h", 0.5388, 0.1179, 0.25], ["O", "12i", 0.0827, 0.3503, 0.588]], "relaxed_in": "r²SCAN", "before_relaxation": {"source": "a guess, made by putting other elements into another crystal's structure, and relaxing or resizing it with learned potentials", "space_group": "P6_3/m", "cell": {"a": 10.25, "c": 7.72}, "sites": [["Ba", "4f", "1/3", "2/3", 0.0011], ["Ba", "6h", 0.0156, 0.253, 0.25], ["P", "6h", 0.4038, 0.3701, 0.25], ["O", "4e", 0, 0, 0.087], ["O", "6h", 0.1383, 0.659, 0.25], ["O", "6h", 0.54, 0.1184, 0.25], ["O", "12i", 0.0812, 0.3492, 0.5877]]}}, "notes_on_the_results": {"notes": ["Through its 9 O, Ba1 shares faces with 2 Ba, edges with 6 Ba and 3 P, and corners with 3 P. Through its 8 O, Ba2 shares edges with 6 Ba and 1 P, and corners with 4 Ba and 4 P. Through its 4 O, P shares edges with 3 Ba, and corners with 6 Ba.", "The relaxed crystal is itself among the listed phases, one built by analogy with a form of Sr₅P₃O₁₄.", "A distortion to a lower symmetry strains the crystal by up to 0.3% and shifts atoms by up to 0.06 Å, which is averaged out in the structure that is given.", "The band gap is indirect, from Γ to L. The least direct gap lies at L."]}, "run_times": {"relaxation_and_ground_state": ["The learned potential PET-MAD, first guess at the structure, which DFT may not use (44 atoms): 13 s on 4 vCPUs (Intel Xeon).", "r²SCAN single point, 17 runs: from 10 s (44 atoms, 36 k-points, light settings) to 5.7 min (88 atoms, 32 k-points, spin-polarised, light settings) on 16 vCPUs (AMD EPYC), summing to 27 min.", "r²SCAN relaxation, 4 runs (spin-polarised): from 28 s (44 atoms, 80 k-points, 2 steps) to 2.3 min (88 atoms, 18 k-points, 10 steps) on 16 vCPUs (AMD EPYC), summing to 5.4 min.", "r²SCAN single point with band energies, 2 runs (44 atoms, 75 k-points, spin-polarised): 3.8 min (bands at 59 k-points) and 4.1 min (bands at 114 k-points) on 16 vCPUs (AMD EPYC).", "Together these used 11 vCPU-hours."]}}